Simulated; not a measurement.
{"material": "A free film of rock salt (Fm-3m) ZnO with (110) faces, 3 layers of cations thick, at its crystal's own lattice, bare", "series": ["A free film of rock salt (Fm-3m) ZnO with (110) faces, at its crystal's own lattice, bare. What changes is the thickness.", "A free film of a compound in the phase rock salt (Fm-3m) with (110) faces, 3 layers of cations thick, at its crystal's own lattice, bare. What changes is the compound."], "method": "Plane-wave PAW DFT in VASP 6.6.1, with static nuclei and a 600 eV cutoff, on a neutral periodic film of Zn3O3 with 14 Å of vacuum and a dipole correction. It was cut from the crystal's r²SCAN+rVV10 structure (indexed on a cell of 4.259, 4.259 and 4.259 Å at 90.0°, 90.0° and 90.0°), with a face of 3.012 × 4.259 Å at 90.0°. Energies are on a 3×4 k-mesh that is shifted off Γ. There is no vibrational energy, substrate or electrode. The learned potential PET-MAD, with an electrostatic term of ours, relaxed 129 arrangements of a face on 1 cut between the layers of cations, with the inside held, and then 19 whole films. With its steps, r²SCAN+rVV10 relaxed 2 structures, and this is the lowest that keeps the phase. The others ended -0.13 eV from it. No larger cell was searched, and no other phase unless the film fell into it. Every atom was free, with no symmetry. The other functionals' values are single points on that structure and on its crystal's. By our own marks, a film keeps its phase if at most a twentieth of its middle layers' bonds break, as few are new, and as vectors they lie within 0.35 Å of the crystal's on average. A bond that moves by over 1.2 Å counts as broken.", "known_errors": ["r²SCAN+rVV10's bare surface energies, as means over Wulff shapes, against 17 measured on oxides, nearly all by calorimetry on powders: 28% off on average (our mark is 25%), and 7 are too large in size; the changes between them are 79% off (mark 50%), and 37 of 49 go the right way. This missed our marks. The measurements disagree too: monoclinic ZrO2 has 3.45 J/m² by its heat of solution (Radha et al., 2009), and 1.93 by that of adsorbing water (Drazin and Castro, 2015).", "r²SCAN+rVV10's shifts of the outer atoms, against 18 from diffraction on TiO2, Al2O3, MgO and ZnO: 64% off on average (our mark is 40%), and 12 are too large in size; 16 of 18 have the right sign. This missed our marks.", "The crystals' ionisation energies in HSE06, one-shot or self-consistent, against 9 from photoemission on oxides and GaN: 7% off on average (our mark is 10%), and 3 are too large in size; the changes between them are 71% off (mark 50%), and 24 of 27 go the right way. This missed our marks.", "A search with twice the effort, from another seed, found a lower form, by over 0.02 J/m², in 0 of 40 bare films that keep their phase. The largest gain was 0.00 J/m², or 0% of their mean surface energy.", "The records give the forms so found, but a film with no such start may have missed as much.", "In PBEsol, Quantum ESPRESSO's energies for each area differ from VASP's by 1.1% on average, in 82 of our bare films.", "On average over the 27 of our bare ZnO films that had both, one-shot HSE06 differs from self-consistent HSE06 by 0.4% in the energy for each area, +0.32 eV (+5.0%) in the ionisation energy and +0.09 eV (+3.4%) in the gap."], "doubts": ["Some of these results are doubtful; see the notes after them."], "thickness_at_the_crystal's_density_nm": 0.45, "r²SCAN+rVV10_phase": "Of the 6 bonds that its middle has as cut, it has broken 0, and it has made 0 new. As vectors they lie 0.06 Å from the crystal's. The coordination there is 6.0. So it keeps its phase. It is only metastable, as another film that was found lies 0.13 eV a cell (43 meV per cation) lower in r²SCAN+rVV10, at the same lattice. Of the 6 bonds that that one's middle has as cut, it has broken 1, and it has made 0 new. As vectors they lie 0.55 Å from the crystal's. The coordination there is 4.5. So it has left its phase, as it was cut.", "energies": {"about": "The film's energy over that of its crystal, for the area of its two faces, so it's their mean.", "surface_energy_J_per_m2": {"r²SCAN+rVV10": 2.177, "r²SCAN": 1.943, "PBEsol": 1.78, "LDA": 2.022, "spread_as_percent_of_the_main_value": 18}, "the_compound's_usual_phase": "wurtzite (P6₃mc)", "the_film's_energy_over_that_phase's_crystal_meV_per_cation": {"r²SCAN+rVV10": 1310.1, "r²SCAN": 1240.3, "PBEsol": 1176.7, "LDA": 1295.9}, "its_own_crystal's_part_of_that_meV_per_cation": {"r²SCAN+rVV10": 148.0, "r²SCAN": 203.3, "PBEsol": 226.5, "LDA": 216.6}}, "r²SCAN+rVV10_stress": {"about": "The film's stress beyond its crystal's, as the mean of its two faces. It's positive where a face would shrink, and x is along the cell's first axis.", "surface_stress_N_per_m": {"xx": -1.57, "yy": 8.15, "xy": 0.02}}, "levels_eV": {"the_top's_vacuum_over_the_bottom's": {"r²SCAN+rVV10": 0.0, "r²SCAN": 0.0, "PBEsol": 0.0, "LDA": 0.0}, "a_triplet's_energy_over_this_state_in_r²SCAN+rVV10": "about 2.2. "}, "r²SCAN+rVV10_structure": {"about": "Coordinations are Hoppe's effective ones, with their weighted bond lengths. An anion's charge is Bader's, with its hydrogens'. A face's anions are those down to 1.2 Å under its outer layer of cations.", "space_group_within_0.05_A": "Pmmm", "its_cut_leaves_two_like_faces": true, "the_crystal": {"coordination": 6.0, "bond_A": 2.13, "bader_charge_e": 1.32, "anions": ["1 O on 6 cations at 2.13 Å, -1.32 e"]}, "layers_of_cations_from_the_top": {"coordination": [4.0, 6.0, 4.0], "bond_A": [2.099, 2.103, 2.099], "bader_charge_e": [1.22, 1.3, 1.22]}, "spacings_between_them_A": [1.423, 1.424], "their_changes_from_the_crystal's_percent": [-5.5, -5.5], "each_face's_anions_and_any_foreign_ones_inside": {"top": ["1 O on 4 cations at 2.11 Å, -1.22 e"], "bottom": ["1 O on 4 cations at 2.11 Å, -1.22 e"]}, "cell_A": [[3.012, 0.0, 0.0], [0.0, 4.259, 0.0], [0.0, 0.0, 16.9]], "fractional_positions": {"O": "0.9925 0.4805 0.5859; 0.4926 0.9806 0.5000; 0.9924 0.4805 0.4141", "Zn": "0.9927 0.9813 0.5842; 0.4925 0.4811 0.5000; 0.9926 0.9813 0.4158"}}, "notes_on_the_results": {"doubts": ["The gap of the film is only 0.08 eV in r²SCAN+rVV10, so electrons may have moved between its faces or into empty states. Its k-mesh is then too coarse, so its energies and the vacuum's step are unsure, and no band edge is given.", "No barrier towards the lower film was calculated, so this one may only rest on a shoulder on the way there."]}, "run_times": ["a crystal's r²SCAN+rVV10 relaxation in VASP, with steps from PET-MAD, 4 runs (2 to 4 atoms): 198 to 322 s each on 8 vCPUs (AMD EPYC).", "a search of the faces with the learned potential PET-MAD, 2 runs (6 atoms): 58 to 66 s each on 16 vCPUs (AMD EPYC).", "a film's r²SCAN+rVV10 relaxation in VASP, with steps from PET-MAD, 2 runs (6 atoms): 154 to 610 s each on 8 vCPUs (Intel Xeon).", "a film's single points in VASP, in r²SCAN+rVV10, r²SCAN, PBEsol and the LDA, with Bader's charges by critic2 (6 atoms): 495 s on 8 vCPUs (Intel Xeon).", "a film's r²SCAN+rVV10 single point in VASP, as a triplet (6 atoms): 148 s on 8 vCPUs (Intel Xeon).", "a crystal's single points in VASP, in r²SCAN+rVV10, r²SCAN, PBEsol and the LDA, with Bader's charges by critic2, 3 runs (2 to 4 atoms): 131 to 258 s each on 8 vCPUs (AMD EPYC).", "a crystal's r²SCAN+rVV10 relaxation in VASP, with steps from PET-MAD (8 atoms): 727 s on 16 vCPUs (AMD EPYC).", "a crystal's one-shot HSE06 single point in VASP, after one in r²SCAN+rVV10, 3 runs (2 to 4 atoms): 216 to 370 s each on 8 vCPUs (AMD EPYC, Intel Xeon)."]}